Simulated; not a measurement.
{"formula": "LaAgSnSe3", "space_group": "Cmcm", "property": "electric field gradients and quadrupole couplings", "method": {"name": "r²SCAN+rVV10", "program": "dft", "known_error": "In our tests on 74 crystals, 83 quadrupole couplings of various elements lay typically 10% from the measured ones, and within 25% four times in five, though small ones can be far off."}, "notes": ["The gradients are for atoms at rest. Vzz is the tensor's principal value of largest size. A coupling is the size of eQVzz/h, for the isotope's tabulated quadrupole moment Q (Stone, IAEA, INDC(NDS)-0833, 2021). A site's number counts its element's sites in the structure's order.", "Spin–orbit coupling is left out, which can move the gradients at and beside Sn. In our tests it moved some heavy elements' by next to nothing, and Bi's in Bi₂Se₃ by over half.", "The remaining notes are on the crystal's structure and ground state.", "r²SCAN+rVV10 puts Cu's and Ag's filled d levels too high, so such a compound's gap is typically 0.6 to 1.1 eV too narrow, and can close."], "values": {"sites": {"Ag": {"Vzz_1e21_V_per_m2": 3.56, "asymmetry": 0.49}, "La": {"Vzz_1e21_V_per_m2": 2.94, "asymmetry": 0.45, "Vzz_axis": "at 69° to its shortest bond (to Se)", "isotope": "139La", "quadrupole_coupling_size_MHz": 14.6, "highest_NQR_line_MHz": 3.07}, "Sn": {"Vzz_1e21_V_per_m2": -4.18, "asymmetry": 0.79}, "Se1": {"Vzz_1e21_V_per_m2": -16.7, "asymmetry": 0.3}, "Se2": {"Vzz_1e21_V_per_m2": 8.84, "asymmetry": 0.12}}}, "structure": {"cell": {"a": 4.206, "b": 13.524, "c": 11.108}, "sites": [["Ag", "4c", 0, 0.4759, 0.25], ["La", "4a", 0, 0, 0], ["Sn", "4c", 0, 0.7624, 0.25], ["Se", "4c", 0, 0.0978, 0.25], ["Se", "8f", 0, 0.3516, 0.0696]], "relaxed_in": "r²SCAN+rVV10", "starting_structure": "a calculated one from the Open Quantum Materials Database"}, "ground_state": {"method": "r²SCAN+rVV10", "program": "dft", "energy_above_hull_meV_per_atom": 126, "magnetic_order": "none"}, "run_times": {"this_property": ["r²SCAN+rVV10 single point with electric field gradients (12 atoms, 144 k-points): 62 s on 4 vCPUs (Intel Xeon)."]}}